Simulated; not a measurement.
{"formula": "NaCoInF6", "space_group": "P-31c", "property": "Bader charges", "method": {"name": "r²SCAN+U (U = 2.3 eV on Co), with Bader's analysis of the density", "program": "our DFT code", "known_error": "In our tests on over 100 crystals, our DFT code's and VASP's mean charges of an element differed by 0.01 e in the median, and by about 0.3 e at most, in perchlorates, where our DFT code's match a calculation with all the electrons."}, "notes": ["A Bader charge is not an oxidation state: in a salt it's usually smaller, and in an alloy it also counts how the atoms share the space.", "Our own script averages the atoms' charges, and gives any maximum of the density on a bond between two like atoms of a non-metal or metalloid to those atoms.", "The remaining notes are on the crystal's structure and ground state.", "In our tests on five chlorides and bromides, the gap in r²SCAN with a U was up to 1.5 eV too narrow. We have tested no fluoride, whose gap may be several eV too narrow.", "r²SCAN+U can choose the wrong magnetic order, or give one to a crystal that really has none."], "caution": "The crystal's structure or ground state is in some doubt; see the notes after the results.", "structure": {"cell": {"a": 5.474, "c": 9.407}, "sites": [["Na", "2b", 0, 0, 0], ["Co", "2c", "1/3", "2/3", 0.25], ["In", "2d", "2/3", "1/3", 0.25], ["F", "12i", 0.0051, 0.356, 0.1366]], "relaxed_in": "r²SCAN+U (U = 2.3 eV on Co)", "starting_structure": "a calculated one from the Alexandria database"}, "values": {"mean_charges_e": {"Na": 0.92, "Co": 1.54, "In": 2.19, "F": -0.77}, "mean_basin_volumes_Å3": {"Na": 8.4, "Co": 9.3, "In": 11.4, "F": 15.5}}, "ground_state": {"method": "r²SCAN+U", "program": "our DFT code", "energy_above_hull_meV_per_atom": 23, "magnetic_order": "ferromagnetic", "kind_of_order_is_decided_in_this_method": false}, "notes_on_the_results": {"notes": ["The remaining notes are on the crystal's structure and ground state.", "The magnetic order is undecided, since the lowest states are too close to rank with confidence."]}, "run_times": {"this_property": ["Our DFT code, r²SCAN+U single point with Bader charges (18 atoms, 196 k-points, spin-polarised): 19 s on 16 vCPUs (Intel Xeon)."]}}